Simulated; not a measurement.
{"formula": "Ba2SrIrO6", "space_group": "C2/m", "property": "lattice thermal conductivity", "of": {"temperature_K": 300}, "method": {"name": "the phonons' Boltzmann equation with three-phonon, four-phonon and isotope scattering but none by spins, and wave-like tunnelling between branches, on forces from r²SCAN", "program": "The DFT code, phono3py 4.13 and FourPhonon 1.3, with our own scripts for the force constants", "known_error": "In our test of r²SCAN near 300 K on 7 crystals with such strongly damped phonons, it was typically a factor of 1.4 from the measured value, and mostly too low. None of those was a metal or a magnet, or held hydrogen."}, "notes": ["The conductivity is a mean over directions, for the perfect lattice as it is at 0 K, whether or not that survives to this temperature.", "The force constants were fitted to the forces in 70 randomly displaced supercells, with Born charges found by perturbation theory with PBEsol+U, on the crystal as relaxed in that, with a U of 2.5 eV on Ir.", "The forces are those of the antiferromagnetic state that was calculated, at 0 K. Heat that the spins carry is left out, and so is their scattering of phonons. That scattering would lower the lattice's part, above all where the spins are disordered. In our test at 300 K, MnF₂, MnO and MnTe, and NiO and Fe₂O₃ with a U, came out at 0.7 to 1.4 times their measured conductivities, but Cr₂O₃ at 3.4 times.", "The strongest bonds set the cubic forces' share, which says little of a loosely held atom.", "The carriers' medians are weighted by the heat that each mode carries, and that of the free path needn't be the product of the other two. These medians follow whichever modes still carry the heat, so more scattering can raise them.", "Branches are counted from the lowest at each wavevector.", "The phonons' mesh has 990 wavevectors, and a listed mode's share of the heat is that of all its equivalent wavevectors together. The modes nearest Γ also stand for the longer waves that the mesh misses, so their shares, and those of the lowest frequencies, depend on the mesh. The four-phonon rates are sampled at random, so the lifetime and share of a mode that is scattered mostly that way can be far off.", "Tunnelling between branches is in the conductivity, and is left out of the shares of the heat and of the medians.", "The grains' walls are taken to scatter every phonon. The values by axis within one grain have the bulk crystal's tunnelling.", "An element's sites are numbered in the order in which the structure lists them.", "The heat capacity and the diffusivity too are the vibrations' alone.", "Wavevectors q are in the reciprocal axes of the conventional cell.", "The values leave out spin–orbit coupling.", "The remaining notes are on the crystal's structure and ground state.", "The magnetic orders were compared without spin–orbit coupling, which is strong on Ir, and can change which is lowest.", "r²SCAN can choose the wrong magnetic order, or give one to a crystal that really has none."], "caution": "Some of these results are doubtful; see the notes after them.", "values": {"conductivity_W_per_m_K": 1.1, "conductivity_by_axis_W_per_m_K": {"a": 1.1, "b": 1.0, "c": 1.1}, "isotopically_pure_conductivity_W_per_m_K": 1.1, "conductivity_in_100_nm_grains_W_per_m_K": 1.0, "conductivity_by_axis_within_one_100_nm_grain_W_per_m_K": {"a": 1.0, "b": 0.95, "c": 1.0}, "frequency_below_which_heat_is_carried_in_100_nm_grains_cm-1": {"50%": 62, "90%": 264}, "percent_of_heat_by_the_lowest_three_branches_in_100_nm_grains": 56, "lattice_thermal_diffusivity_mm2_per_s": 0.5, "isochoric_heat_capacity_MJ_per_m3_K": 2.19, "heat_carriers": {"median_free_path_nm": 2.6, "median_speed_km_per_s": 2.0, "median_lifetime_ps": 1.7, "percent_of_heat_capacity_that_carries_half_the_heat": 2.8}, "frequency_below_which_heat_is_carried_cm-1": {"50%": 57, "90%": 244}, "percent_of_heat_by_frequency_cm-1": {"0 to 50": 44, "50 to 100": 26, "100 to 150": 15, "150 to 200": 4, "200 to 250": 1, "250 to 300": 1, "300 to 350": 2, "350 to 400": 4, "over 400": 3}, "percent_of_heat_by_branch": {"1": 16, "2": 26, "3": 18, "4": 2, "5": 2, "6": 2, "7 to 30": 33}, "modes_that_carry_the_most_heat": [{"branch": 2, "at": "q = (0, 0, 1/9)", "equivalent_wavevectors": 2, "frequency_cm-1": 21, "speed_km_per_s": 3.2, "lifetime_ps": 26, "percent_of_heat": 3.6}, {"branch": 3, "at": "q = (0, 0, 1/9)", "equivalent_wavevectors": 2, "frequency_cm-1": 35, "speed_km_per_s": 4.6, "lifetime_ps": 12, "percent_of_heat": 3.2}, {"branch": 3, "at": "q = (1/5, 0, 0)", "equivalent_wavevectors": 2, "frequency_cm-1": 42, "speed_km_per_s": 5.0, "lifetime_ps": 7.5, "percent_of_heat": 2.5}, {"branch": 3, "at": "q = (1/5, 0, −1/9)", "equivalent_wavevectors": 2, "frequency_cm-1": 35, "speed_km_per_s": 4.8, "lifetime_ps": 7.6, "percent_of_heat": 2.3}, {"branch": 2, "at": "q = (0, 1/11, 1/9)", "equivalent_wavevectors": 4, "frequency_cm-1": 23, "speed_km_per_s": 3.3, "lifetime_ps": 8.4, "percent_of_heat": 1.9}, {"branch": 3, "at": "q = (0, 1/11, 0)", "equivalent_wavevectors": 2, "frequency_cm-1": 25, "speed_km_per_s": 5.0, "lifetime_ps": 7.9, "percent_of_heat": 1.7}, {"branch": 2, "at": "q = (1/5, 1/11, −1/9)", "equivalent_wavevectors": 4, "frequency_cm-1": 24, "speed_km_per_s": 3.4, "lifetime_ps": 6.3, "percent_of_heat": 1.5}, {"branch": 2, "at": "q = (1/5, 1/11, 0)", "equivalent_wavevectors": 4, "frequency_cm-1": 25, "speed_km_per_s": 3.7, "lifetime_ps": 4.0, "percent_of_heat": 1.2}], "heat_capacity_weighted_anharmonic_linewidth_percent_of_frequency": 5.3, "cubic_forces_at_classical_thermal_displacements_percent_of_harmonic": 16, "four_phonon_percent_of_heat_carrying_phonons_scattering": 25, "tunnelling_percent_of_conductivity": 24}, "structure": {"cell": {"a": 10.417, "b": 6.01, "c": 6.116, "beta": 125.07}, "sites": [["Ba", "4i", 0.247, 0, 0.7421], ["Sr", "2a", 0, 0, 0], ["Ir", "2d", 0, 0.5, 0.5], ["O", "4i", 0.2787, 0, 0.2177], ["O", "8j", 0.0336, 0.2737, 0.3139]], "relaxed_in": "r²SCAN", "starting_structure": "a measured one from the Crystallography Open Database"}, "ground_state": {"method": "r²SCAN", "program": "dft", "energy_above_hull_meV_per_atom": 0, "magnetic_order": "antiferromagnetic"}, "notes_on_the_results": {"notes": ["The conductivity would be 34% higher without four-phonon scattering, and 1% lower in the relaxation-time approximation.", "Our own correction for the longest sound waves, which phono3py's mesh samples poorly, gives 8% of the conductivity.", "Tunnelling isn't calculated again for the mean values without four-phonon scattering, with one isotope of each element and in grains, but is held at 0.26 W/(m K).", "By the fitted force constants, the lowest optical mode at Γ is 61 cm⁻¹, with 94% of its kinetic energy on O (59% on O2 and 35% on O1); and the lowest mode of the waves that double the cell, at the zone-boundary point q = (1, 0, 0), is 23 cm⁻¹, moving the atoms mostly along b, with 61% of its kinetic energy on Ba and 39% on O (37% on O2). Under 40 cm⁻¹ the fit can be off by tens of cm⁻¹, and can hide a weak instability.", "At 300 K its phonons are strongly damped. Heat then also shifts their frequencies, which is left out, and can change the value by a third or more.", "In its harmonic spectrum, by frozen waves, a mode at Γ or on the zone's boundary is too soft, beside the calculation's noise, to be sure of its frequency or that it's real.", "The remaining notes are on the crystal's structure and ground state.", "The crystal's relaxation began in space group R-3m with 10 atoms in the primitive cell, and didn't keep that symmetry.", "Without a U, the gap in r²SCAN of a compound with moments on an open d shell can be several times too narrow."]}, "run_times": {"this_property": ["Drawing of randomly displaced supercells: 3 s on 4 vCPUs (AMD EPYC).", "r²SCAN single point, 74 runs (spin-polarised): from 16 s (60 atoms, 6 k-points) to 96 s (100 atoms, 2×2×2 k-mesh) on 16 vCPUs, summing to 49 min.", "PBEsol+U single point (20 atoms, 36 k-points, spin-polarised): 20 s on 4 vCPUs (AMD EPYC).", "PBEsol+U single point, 2 runs (20 atoms, spin-polarised): 14 s (144 k-points) and 15 s (120 k-points) on 16 vCPUs (AMD EPYC).", "PBEsol+U relaxation (20 atoms, 75 k-points, spin-polarised, 5 steps): 16 s on 16 vCPUs (AMD EPYC).", "PBEsol+U single point with band energies, 3 runs (20 atoms, 120 k-points, spin-polarised): from 14 s (bands at 10 k-points) to 37 s (bands at 149 k-points) on 16 vCPUs (AMD EPYC), summing to 67 s.", "PBEsol+U DFPT permittivity and Born charges with their ground state (20 atoms, 120 k-points, 240-point k-mesh for the field's response in a reduced basis, spin-polarised): 8.3 min on 16 vCPUs (AMD EPYC).", "phono3py and FourPhonon, phonon Boltzmann transport with three-phonon scattering and randomly sampled four-phonon processes, after a fit of force constants to given forces (10 atoms, 990 three-phonon q-points): 4.9 min on 16 vCPUs (AMD EPYC).", "Together these used 17 vCPU-hours."]}}